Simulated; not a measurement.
{"formula": "ScV2Al4", "space_group": "I4/mmm", "property": "electric field gradients and quadrupole couplings", "method": {"name": "r²SCAN", "program": "dft", "known_error": "In our tests on 74 crystals, none a known magnet or with a U, 83 quadrupole couplings lay typically 10% from the measured ones, but small ones can be far off, and in four salts with nearly degenerate d orbitals Fe's Mössbauer splittings were mostly 1.6 to 3 times too large."}, "notes": ["The gradients are for atoms at rest. Vzz is the tensor's principal value of largest size. A coupling is the size of eQVzz/h, for the isotope's tabulated quadrupole moment Q (Stone, IAEA, INDC(NDS)-0833, 2021).", "The gradients are those of the magnetic state, whose order, uneven filling of the orbitals or slight distortion can give a site a gradient or an asymmetry that the structure's symmetry forbids. Where it makes a site's atoms differ, the largest is given. An NQR line leaves out the hyperfine field of that order, which would split it."], "caution": "Some of these results are doubtful; see the notes after them.", "values": {"sites": {"Sc": {"Vzz_1e21_V_per_m2": 1.39, "asymmetry": 0.0, "isotope": "45Sc", "quadrupole_coupling_size_MHz": 7.39, "highest_NQR_line_MHz": 1.58}, "V": {"Vzz_1e21_V_per_m2": -6.06, "asymmetry": 0.0, "isotope": "51V", "quadrupole_coupling_size_MHz": 7.62, "highest_NQR_line_MHz": 1.63}, "Al": {"Vzz_1e21_V_per_m2": -2.5, "asymmetry": 0.45, "Vzz_axis": "at right angles to c", "isotope": "27Al", "quadrupole_coupling_size_MHz": 8.85, "highest_NQR_line_MHz": 2.56}}}, "structure": {"cell": {"a": 6.597, "c": 5.211}, "sites": [["Sc", "2a", 0, 0, 0], ["V", "4d", 0, 0.5, 0.25], ["Al", "8h", 0.3015, 0.3015, 0]], "relaxed_in": "r²SCAN", "starting_structure": "a calculated one, made by putting other elements into a structure from the Materials Project or the Crystallography Open Database and relaxing it with the learned potential PET-OMat"}, "ground_state": {"method": "r²SCAN", "program": "dft", "energy_above_hull_meV_per_atom": 0, "magnetic_order": "antiferromagnetic"}, "notes_on_the_results": {"notes": ["By Löwdin's projections, Al's p orbital along the axis of Vzz holds 0.91 electrons, and the two across it 0.79 each on average. These counts move charge from anions to cations, so they compare only between sites with like neighbours, and to about 0.03 electron. In our tests an imbalance of under 0.2 electron followed the gradient poorly.", "At Sc and V, a coarser mesh of k-points may change the gradient by up to a quarter, or by 0.04 × 10²¹ V/m² where it is small.", "The remaining notes are on the crystal's structure and ground state.", "Only some starts reach its moments, and DFT often gives such a metal moments that the real one lacks, so this one's may not be real."]}, "run_times": {"this_property": ["r²SCAN single point with electric field gradients, 2 runs (14 atoms, spin-polarised): 11 s (384 k-points) and 18 s (784 k-points) on 16 vCPUs (AMD EPYC).", "r²SCAN single point (14 atoms, 384 k-points, spin-polarised): 15 s on 16 vCPUs (AMD EPYC).", "Together these used 12 vCPU-minutes."]}}